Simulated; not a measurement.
{"formula": "Bi2TiO5", "space_group": "Cmc2_1", "property": "Seebeck coefficient against doping and temperature", "of": {"carriers": "holes"}, "method": {"name": "Boltzmann equation at a constant relaxation time, on r²SCAN's bands with spin–orbit coupling", "program": "The DFT code and BoltzTraP2 26.3.1"}, "notes": ["BoltzTraP2 interpolated the bands from 120 k-points that symmetry leaves distinct, and misses further points near the edges by about 1 meV.", "Each mass is that of one parabolic band with as many holes and the same conductivity or Seebeck coefficient.", "The values without an axis are for grains of all orientations side by side.", "While one sign of carrier conducts, the coefficient depends on how the relaxation time changes with energy, and not on its length. The second set of values has scattering in proportion to the density of states, which in doped crystals missed measurements by more, nearly always falling short, and sometimes had the wrong sign.", "Doping only moves the Fermi level in the static crystal's bands, which is crude at 10²¹ per cm³. Phonon drag and polarons are left out, and whether the crystal can be so doped or so heated isn't calculated.", "The remaining notes are on the crystal's structure and ground state.", "With spin–orbit coupling a gap in r²SCAN is usually too narrow, so it needn't be nearer the real one than the gap without."], "caution": "Some of these results are doubtful; see the notes after them.", "structure": {"cell": {"a": 15.939, "b": 5.596, "c": 5.562}, "sites": [["Bi", "8b", 0.1693, 0.2063, 0], ["Ti", "4a", 0, 0.3087, 0.4531], ["O", "4a", 0, 0.4205, 0.7658], ["O", "8b", 0.094, 0.1467, 0.3856], ["O", "8b", 0.2458, 0.0297, 0.7122]], "relaxed_in": "r²SCAN", "starting_structure": "a calculated one from the Materials Project"}, "values": {"net_doping_per_cm3": [1e+18, 1e+19, 1e+20, 1e+21], "seebeck_coefficient_microvolt_per_K": {"300 K": [620, 423, 237, 106], "600 K": [750, 552, 357, 180], "900 K": [806, 608, 410, 218]}, "seebeck_coefficient_with_scattering_by_density_of_states_microvolt_per_K": {"300 K": [532, 335, 147, 6], "600 K": [652, 454, 258, 86], "900 K": [724, 526, 329, 145]}, "seebeck_coefficient_by_axis_microvolt_per_K": {"a": {"300 K": [604, 406, 217, 67], "600 K": [718, 520, 324, 147], "900 K": [781, 583, 385, 197]}, "b": {"300 K": [656, 459, 275, 155], "600 K": [802, 604, 408, 224], "900 K": [851, 653, 455, 260]}, "c": {"300 K": [643, 446, 263, 140], "600 K": [775, 577, 381, 196], "900 K": [814, 616, 418, 222]}}, "conductivity_over_relaxation_time_1e18_per_ohm_m_s": {"300 K": [0.012, 0.12, 1.1, 6.9], "600 K": [0.0065, 0.065, 0.63, 5.3], "900 K": [0.0046, 0.046, 0.46, 4.1]}, "conductivity_over_relaxation_time_by_axis_1e18_per_ohm_m_s": {"a": {"300 K": [0.021, 0.21, 1.9, 10], "600 K": [0.0096, 0.095, 0.92, 6.7], "900 K": [0.0059, 0.059, 0.58, 4.9]}, "b": {"300 K": [0.003, 0.03, 0.29, 2.4], "600 K": [0.0025, 0.025, 0.24, 2.3], "900 K": [0.0022, 0.022, 0.22, 2.1]}, "c": {"300 K": [0.011, 0.11, 1.0, 8.1], "600 K": [0.0076, 0.075, 0.74, 6.7], "900 K": [0.0058, 0.058, 0.57, 5.3]}}, "fermi_level_below_the_valence_band_top_eV": {"300 K": [-0.12, -0.06, 0.0, 0.09], "600 K": [-0.33, -0.21, -0.09, 0.05], "900 K": [-0.56, -0.38, -0.2, -0.01]}, "conductivity_mass_in_electron_masses": {"300 K": [2.4, 2.4, 2.6, 4.1], "600 K": [4.3, 4.3, 4.4, 5.4], "900 K": [6.1, 6.1, 6.2, 6.8]}, "seebeck_mass_in_electron_masses": {"300 K": [2.7, 2.7, 2.8, 3.9], "600 K": [3.7, 3.7, 3.7, 4.0], "900 K": [3.7, 3.8, 3.8, 3.8]}, "highest_power_factor_over_relaxation_time_1e10_W_per_m_K2_s": {"300 K": 7.8, "600 K": 17, "900 K": 20}, "doping_at_that_power_factor_per_cm3": {"300 K": 6e+20, "600 K": 1e+21, "900 K": 1e+21}, "seebeck_coefficient_at_that_power_factor_microvolt_per_K": {"300 K": 127, "600 K": 180, "900 K": 218}, "gap_of_these_bands_eV": 2.91}, "ground_state": {"method": "r²SCAN", "program": "dft", "energy_above_hull_meV_per_atom": 14, "magnetic_order": "none"}, "notes_on_the_results": {"notes": ["The bands have a gap of 2.91 eV, against a gap of 3.14 eV without spin–orbit coupling.", "Within 0.3 eV of their top, the valence bands have maxima at Γ (one valley), at a point near k = (1, 0.39, 0) (2 valleys, with one spin, 0.10 eV lower), at the zone-boundary point k = (0.5, 0.5, 0) (2 valleys, with one spin, 0.12 eV lower) and at the zone-boundary point k = (0.5, 0.5, 0) (2 valleys, with one spin, 0.14 eV lower). Here k is in the reciprocal axes of the conventional cell. Valleys with a barrier of under 15 meV between them count as one. Where the coupling parts the spins, a valley that is named for a point may lie beside it.", "The highest power factor is sought among the dopings of 10¹⁷ to 10²¹ per cm³ that give the coefficient the carriers' own sign, and leave the Fermi level within 0.5 eV of the gap. At 600 and 900 K it is still rising at one of those limits.", "The remaining notes are on the crystal's structure and ground state.", "Only estimates put some other structures of this formula higher, so one may still be lower. They rest partly on a stored DFT result in the DFT code's r²SCAN+rVV10, shifted by a fit to the scale of the DFT code's r²SCAN, and partly on a structure that a learned potential relaxed, and DFT didn't.", "Without spin–orbit coupling, a wide gap in r²SCAN of an oxide of Bi is typically within about 10% of the measured edge of absorption."], "on_the_method": {"known_error": "In our only tests with gaps over 1 eV in r²SCAN, on three oxides and TiCoSb, whose gaps reach 2.2 eV, it fell short of all 14 measured coefficients, typically by a third."}}, "run_times": {"this_property": ["r²SCAN+SOC single point with band energies, 3 runs (16 atoms, 36 k-points): from 33 s (bands at 42 k-points) to 57 s (bands at 80 k-points) on 16 vCPUs (AMD EPYC), summing to 2.0 min.", "BoltzTraP2, band interpolation and Boltzmann transport (16 atoms, 26 bands, 120 irreducible k-points): 8 s on 4 vCPUs (AMD EPYC).", "BoltzTraP2, band interpolation and search for valleys (16 atoms, 26 bands, 120 irreducible k-points): 2 s on 4 vCPUs (Intel Xeon).", "Together these used 33 vCPU-minutes."]}}